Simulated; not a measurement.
{"formula": "SrMnOS", "space_group": "Cmc2_1", "property": "magnetic ground state among collinear orders", "method": {"name": "r²SCAN", "program": "dft", "known_error": "On insulators without a U in our tests, it told rightly whether a magnet has a net moment or is an antiferromagnet in 124 of 135, missed measured ordered moments by 0.4 μB on average, and gave an order to 9 of 22 that really have none. Its competing phases and elements may have used any of our builds. Put on one zero, their energies agreed within 0.13 meV per atom in nine of ten, but about one magnetic run in fifty ended in another state."}, "notes": ["The moments are spins alone, and a site's is that within a sphere whose radius is about 0.4 of its atom's shortest bond."], "caution": "Some of these results are doubtful; see the notes after them.", "structure": {"cell": {"a": 3.963, "b": 13.534, "c": 6.007}, "sites": [["Sr", "4a", 0, 0.1576, 0], ["Mn", "4a", 0, 0.4367, 0.0796], ["O", "4a", 0, 0.4396, 0.4113], ["S", "4a", 0, 0.1657, 0.4968]], "relaxed_in": "r²SCAN", "starting_structure": "a calculated one from the Open Quantum Materials Database"}, "values": {"magnetic_order": "antiferromagnetic", "kind_of_order_is_decided_in_this_method": true, "net_moment_μB_per_formula_unit": 0.0, "site_moments_μB": {"Mn": [3.73, -3.73]}, "list_of_orders": [{"order": "the ground state's order (spins opposed in all of the Mn–Mn pairs at 3.49 Å, all at 3.98 Å and half at 6.23 Å)", "energy_meV_per_magnetic_atom": -129}, {"order": "spins opposed in half of the Mn–Mn pairs at 3.49 Å, all at 3.98 Å and half at 6.23 Å", "energy_meV_per_magnetic_atom": -92}, {"order": "spins opposed in all of the Mn–Mn pairs at 3.49 Å, none at 3.98 Å and all at 6.23 Å", "energy_meV_per_magnetic_atom": -83}, {"order": "spins opposed in all of the Mn–Mn pairs at 3.49 Å, none at 3.98 Å and none at 6.23 Å", "energy_meV_per_magnetic_atom": -81}, {"order": "parallel spins", "energy_meV_per_magnetic_atom": 0}]}, "ground_state": {"method": "r²SCAN", "program": "dft", "energy_above_hull_meV_per_atom": 4}, "notes_on_the_results": {"notes": ["By their coarse meshes of k-points, the list's energies can be several meV off.", "Spins are opposed in all of the Mn–Mn pairs at 3.46 Å and in all at 3.96 Å. The spins form alternating (112) layers, 2.4 Å apart.", "This is the lowest state found from nine collinear starts. The list's distances and energies, per Mn, are from rougher runs with fewer k-points, on the structure relaxed from parallel spins. With the two compared states relaxed and with the full k-points, this state lies 140 meV per Mn below parallel spins. The list leaves out further states, from −52 up.", "Without a U, the gap in r²SCAN of a compound with moments on an open d shell can be several times too narrow."]}}